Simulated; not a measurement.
{"property": "binding of a point defect to a dislocation", "host": "AlAs", "host_structure": "zinc-blende", "dislocation": "90° Shockley partial", "burgers_vector": "1/6⟨112⟩, 2.32 Å long", "line": "⟨110⟩", "glide_plane": "{111}", "core": "As core", "form": "glide set, with the double-period reconstruction", "defect": "interstitial Ni", "series": ["Interstitials at the 90° Shockley partial (As core; double period) in AlAs, by defect", "Interstitial Ni at the dislocations of AlAs, by dislocation"], "definition": "The defect's energy in the perfect crystal less that at its best place found at the core, each over the same cell without it, so that a positive value means attraction. The defect is defined by the atoms added and removed, and may take any shape. The main value has the Fermi level at the middle of each method's own gap, and on each side the charge that HSE06 makes stable there, among those found. The cores' own bands keep their filling.", "cell": "A periodic cell of 576 atoms, 16.1 Å long along the line, has two straight dislocations of opposite sign, joined by a ribbon of intrinsic stacking fault. Each lies 20 Å from the nearest other, and the cell was strained to cancel its mean stress, except along the line. The two cores are chemically unlike, and can carry opposite charges, which shifts each one's electrostatic potential. One dislocation takes the defect.", "method": "Plane-wave PAW DFT in our DFT code, at 0 K, with no vibrations or spin–orbit coupling. Every run has a cutoff of 330 eV (the middle of its fade, and below the program's default for many elements), with our DFT code's larger frozen core for As, and Gaussian smearing of 0.01 eV. r²SCAN relaxed the structures, at its own lattice. The values in HSE06 and a dielectric-dependent r²SCAN hybrid (12.1% exact exchange, which is 1/ε∞ in r²SCAN) are single points on those. Each supercell's energy follows our DFT code's search for lower electronic states, magnetic ones included. The reference is a perfect supercell of 576 atoms with the same length along the line. Forces are under 0.02 eV/Å, at the k-point (¼, ¼, ¼). Charged cells have Kumagai and Oba's correction, with r²SCAN's static permittivity (a mean of 10.3), and the two cells are aligned by the potential at the atoms farthest from the cores. A charge counts only where our own test finds its carriers bound to the defect, and not spread through the cell or along a core. A carrier that only a hybrid's own relaxation would trap is missed.", "search": "At the core the learned potential PET-OMat made 96 relaxations, from unlike hollows and other places and from random leaps. At each charge of the main search another learned potential relaxed 76 starts. In 192 more in all, the interstitial had changed places with a near atom. DFT relaxed 39 structures: the lowest of those, and at other charges its own lowest and some with a bond opened, and some for their likeness to the crystal's best, and some from forms that were found for like defects or in other cells. The perfect crystal was searched likewise, with 11 in DFT.", "known_errors": "This kind of calculation missed its small check against measurements. In Si, r²SCAN binds neutral O 44% and neutral B 90% more strongly than measured, and neutral Au 53% more weakly, though measurements average over sites. A weaker check of sites, mostly against images of nitride alloys, passed with 9 of 10: in eight cases in GaN, AlN and diamond (four from one experiment) r²SCAN puts the solute on the observed side of the core, as its size alone would, and in GaN it picks the dislocation that gathers more Al, but not the one that gathers more Mg. Binding energies in other hosts, and the charge levels, are unchecked. In 15 repeats, a cell with 1.8 times the atoms changed r²SCAN's binding by 0.025 eV (3%) on average, and by up to 0.08 eV (20%) for a charged dopant in GaAs. In 5, a longer line changed it by 0.016 eV (1%) on average. In 29 random cases, two searches from different seeds, one twice as wide and neither with exchanges of atoms, gave main values within 0.05 eV in 25. For a vacancy and an interstitial in SiC they differed by 0.6 and 0.7 eV (19 and 66%). In 6 cases the energy at some charge differed by over 0.1 eV, so the other charges and the levels are less sure. On 67 bindings in 14 semiconductors, r²SCAN in VASP differed by 0.024 eV (2%) on average, and at most by 0.18 eV (43%), for Cu in InP. That leaves out five in which VASP ended in another spin state, and those in which it gave no value. In 58 tests of r²SCAN, PBEsol and RPBE on small cells, these settings gave forces within 0.5% of those at 600 eV with the default cores.", "doubts": ["A charged defect's binding here includes the electrostatic potential of a charged line, which depends on the distance to the other core, and in a real crystal on its screening.", "Some of these results are doubtful; see the notes after them."], "charge": {"at_the_core": -2, "in_the_perfect_crystal": 0}, "binding_energy_eV": {"r²SCAN": 1.13, "HSE06": 0.66, "dielectric-dependent r²SCAN hybrid": 0.97}, "agreement": "All find attraction. They span 0.47 eV, or 51% of their mean size.", "by_charge": {"+2": {"r²SCAN at the core": "changes the other dislocation's bonds, probably by passing carriers to it", "r²SCAN in the perfect crystal": "4 As + 6 Al at 2.41–2.97 Å, 2.0 μB, and metastable, as freeing carriers to a band gains 0.21 eV"}, "+1": {"r²SCAN at the core": "leaves holes in a band", "r²SCAN in the perfect crystal": "3 As + 3 Al at 2.32–2.57 Å, 1.0 μB"}, "0": {"r²SCAN at the core": "3 Al + 3 As at 2.28–2.75 Å, 0.0 μB", "r²SCAN in the perfect crystal": "3 As + 3 Al at 2.38–2.46 Å, 0.0 μB", "binding_eV": {"r²SCAN": 0.55, "HSE06": 0.51}}, "−1": {"r²SCAN at the core": "3 Al + 3 As at 2.29–2.77 Å, 1.0 μB", "r²SCAN in the perfect crystal": "leaves electrons in a band"}, "−2": {"r²SCAN at the core": "4 As + 4 Al at 2.28–2.80 Å, 0.0 μB", "r²SCAN in the perfect crystal": "4 Al + 3 As at 2.34–2.46 Å, 0.0 μB, and metastable, as freeing carriers to a band gains 0.47 eV"}, "−3": {"r²SCAN at the core": "3 As + 1 Al at 2.29–2.38 Å, 1.0 μB", "r²SCAN in the perfect crystal": "not calculated"}}, "charge_levels": {"about": "Transitions between the charges that count, in eV above the perfect crystal's valence edge, so with no shallow, hydrogen-like ones. HSE06 has only the charges that r²SCAN makes stable, or nearly so, in or near its gap, at the core or in the crystal. The core's are given only within the window in which the clean core stays neutral, as judged by the clean array's bands and by opening a bond to trap two carriers. Here it's narrowed by a deeper trap, which separate runs found by relaxing a guest's charged form without the guest.", "r²SCAN": {"crystal's_gap": 1.81, "in_the_perfect_crystal": {"+1/0": 0.39}, "window": [0.78, 0.96], "at_the_core": "none found", "binding_eV_with_the_Fermi_level_at_the_window's_ends": [0.88, 1.24]}, "HSE06": {"crystal's_gap": 2.09, "in_the_perfect_crystal": {"+1/0": 0.89}, "window": [0.77, 1.23], "at_the_core": {"0/−2": 0.97, "−2/−3": 1.09}, "binding_eV_with_the_Fermi_level_at_the_window's_ends": [0.38, 1.17]}}, "by_place": {"about": "r²SCAN's binding at each unlike place that it relaxed, with the charge 0 there and in the perfect crystal. It leaves out 1 where the defect didn't hold that charge or the other dislocation changed, which may be lower.", "columns": ["x from the core's middle (Å)", "y", "the clean site's volume (% over the crystal's)", "nearest atoms", "binding (eV)"], "rows": [[0.0, 1.7, 4.0, "3 Al + 3 As at 2.28–2.75 Å", 0.55], [-1.0, 1.0, 3.9, "3 As + 1 Al at 2.25–2.39 Å", 0.5], [0.4, 1.8, 4.0, "3 Al + 3 As at 2.30–2.78 Å", 0.5], [3.4, 1.8, 1.4, "3 As + 4 Al at 2.30–2.61 Å", 0.48], [-0.7, 5.1, 3.7, "3 As + 3 Al at 2.37–2.50 Å", 0.21]]}, "structures_in_r²SCAN": {"about": "Of the main states. Atoms are given in Å from the guest, with z along the line, and at the core y normal to {111}. The crystal's nearest neighbours are 2.46 Å apart. An interstitial's clean site is the six nearest atoms of the clean cell. A Löwdin charge depends on its basis, and suits only a comparison of the two places.", "clean_core": {"period_ang": 8.03, "in_8.03_ang_of_line": {"rings_of_3_4_5_or_7_atoms": {"5": 4, "7": 8}, "atoms_without_their_four_usual_neighbours": {"As bonded to 3 Al and 1 As": 4}}, "shortest_and_longest_bonds_ang": {"Al–As": [2.39, 2.56], "As–As": [2.51, 2.51]}, "least_and_greatest_bond_angle_deg": [94, 133]}, "at_the_core": {"ang_from_the_core's_middle": 1.9, "side": "the extra half-plane's (compressed)", "clean_site's_Voronoi_volume_percent_over_the_crystal's": 0.4, "electron's_potential_energy_at_the_clean_site_over_the_far_atoms'_eV": -0.56, "nearest_atoms": "4 As + 4 Al at 2.28–2.80 Å", "host_atoms_that_moved_over_0.3_bonds": 6, "Lowdin_charge_e": 0.6, "moment_added_to_the_cell_muB": 0.0, "charge_correction_eV": 0.28, "atoms": ["Ni 0.00 0.00 0.00", "As 2.12 0.82 -0.15", "As -0.99 0.77 1.93", "As -0.52 0.89 -2.15", "Al -1.75 1.77 -0.18", "As -0.05 -2.50 -0.08", "Al 2.23 -1.61 -0.07", "Al -1.06 -1.49 -2.09", "Al -1.13 -1.64 1.97", "Al 2.98 1.83 1.88", "Al 2.95 1.75 -2.26", "As -4.12 1.00 -0.06", "As 1.90 0.94 3.82", "As -1.26 4.20 -0.07"]}, "in_the_perfect_crystal": {"nearest_atoms": "3 As + 3 Al at 2.38–2.46 Å", "host_atoms_that_moved_over_0.3_bonds": 0, "Lowdin_charge_e": 0.46, "moment_added_to_the_cell_muB": 0.0, "relaxation_volume_from_the_cell's_pressure_ang3": 4.2, "atoms": ["Ni 0.00 0.00 0.00", "As -0.34 1.14 -2.06", "As 0.85 -2.22 0.00", "As -0.34 1.14 2.06", "Al -1.54 1.91 0.00", "Al -0.38 -1.36 -2.01", "Al -0.38 -1.36 2.01", "As 3.13 1.10 0.00", "Al 1.99 1.94 -2.02", "Al 1.99 1.94 2.02", "Al 3.15 -1.36 0.00", "As -2.69 -2.19 -2.01", "As -3.86 1.10 0.00", "As -2.69 -2.19 2.02", "Al -3.83 -1.35 0.00"]}}, "notes_on_the_results": {"doubts": ["Atoms over two bonds from the defect moved by up to 1.3 Å, so the core has shifted or been rebuilt, and the value holds for one defect in each 16 Å of line."]}, "run_times": ["r²SCAN relaxation of the host alone in the dipole's cell, with a search for lower electronic states, in our DFT code (576 atoms): 30 s on one H100.", "a search of a defect's sites and shapes, with the learned potential PET-OMat, 2 runs (576 atoms): 152 to 297 s each on 16 vCPUs (AMD EPYC, Intel Xeon).", "r²SCAN relaxation of the defect in the dipole's cell, with a search for lower electronic states, in our DFT code, 39 runs (577 atoms): 52 to 187 s each on one H100.", "relaxations with a learned potential, and not DFT, 16 runs (577 atoms): 5 to 18 s each on one shared H100.", "r²SCAN relaxation of the host after the guest has left, in the dipole's cell, with a search for lower electronic states, in our DFT code, 4 runs (576 atoms): 194 to 278 s each on one H100.", "HSE06 single point of the defect in the dipole's cell, with a search for lower electronic states, in our DFT code, 4 runs (577 atoms): 70 to 257 s each on one H100.", "HSE06 single point of the host alone in the dipole's cell, with a search for lower electronic states, in our DFT code (576 atoms): 49 s on one H100.", "r²SCAN relaxation of carriers that the clean core traps, in the dipole's cell, with a search for lower electronic states, in our DFT code, 2 runs (576 atoms): 32 to 213 s each on one H100.", "HSE06 single point of carriers that the clean core traps, in the dipole's cell, with a search for lower electronic states, in our DFT code (576 atoms): 50 s on one H100.", "dielectric-dependent r²SCAN hybrid single point of the defect in the dipole's cell, with a search for lower electronic states, in our DFT code (577 atoms): 526 s on one H100.", "dielectric-dependent r²SCAN hybrid single point of the host alone in the dipole's cell, with a search for lower electronic states, in our DFT code (576 atoms): 77 s on one H100.", "r²SCAN relaxation of the host alone in the perfect supercell, with a search for lower electronic states, in our DFT code (576 atoms): 24 s on one H100.", "r²SCAN relaxation of the defect in the perfect supercell, with a search for lower electronic states, in our DFT code, 11 runs (577 atoms): 42 to 114 s each on one H100.", "HSE06 single point of the defect in the perfect supercell, with a search for lower electronic states, in our DFT code, 4 runs (577 atoms): 68 to 582 s each on one H100.", "HSE06 single point of the host alone in the perfect supercell, with a search for lower electronic states, in our DFT code (576 atoms): 50 s on one H100.", "dielectric-dependent r²SCAN hybrid single point of the defect in the perfect supercell, with a search for lower electronic states, in our DFT code (577 atoms): 90 s on one H100.", "dielectric-dependent r²SCAN hybrid single point of the host alone in the perfect supercell, with a search for lower electronic states, in our DFT code (576 atoms): 72 s on one H100."]}